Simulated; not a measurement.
{"formula": "Bi4Ti3O12", "space_group": "Aea2", "property": "refractive index and optical absorption", "method": {"name": "r²SCAN with spin–orbit coupling, by independent particles, with the shift that would give HSE06's gap without the coupling, and without excitons, local fields or phonons", "program": "dft", "known_error": "In our tests it missed 15 measured gaps of compounds of Tl, Pb or Bi by 0.4 eV on average, mostly too low, and eight refractive indices were 4% too high."}, "notes": ["Each transition is smeared by 0.1 eV, which limits how well an onset is placed.", "The onsets share the error of HSE06's gap. In our tests on 25 oxides of early transition metals to which it gave 2 to 4 eV, HSE06 missed the measured gap, mostly an edge of absorption, by 0.4 eV on average, and was usually too wide.", "The remaining notes are on the crystal's structure and ground state.", "With spin–orbit coupling a gap in r²SCAN is usually too narrow, so it needn't be nearer the real one than the gap without."], "caution": "The crystal's structure or ground state is in some doubt; see the notes after the results.", "structure": {"cell": {"a": 5.424, "b": 33.015, "c": 5.476}, "sites": [["Bi", "8b", 0.0005, 0.0662, 0], ["Bi", "8b", 0.0231, 0.2114, 0.0206], ["Ti", "4a", 0, 0, 0.4551], ["Ti", "8b", 0.0019, 0.3723, 0.9496], ["O", "8b", 0.0579, 0.1801, 0.4411], ["O", "8b", 0.0703, 0.4416, 0.9041], ["O", "8b", 0.2059, 0.3766, 0.6389], ["O", "8b", 0.2272, 0.11, 0.701], ["O", "8b", 0.2393, 0.2501, 0.7439], ["O", "8b", 0.2453, 0.0092, 0.1688]], "relaxed_in": "r²SCAN", "starting_structure": "a calculated one from the Materials Project"}, "values": {"refractive_index_at_long_wavelengths": 2.43, "electronic_permittivity": 5.88, "refractive_index_at_589_nm": 2.53, "refractive_index_at_589_nm_by_polarisation": {"along a": 2.58, "along b": 2.5, "along c": 2.5}, "birefringence_at_long_wavelengths": 0.068, "birefringence_at_589_nm": 0.082, "abbe_number": 19, "onset_of_direct_absorption_at_1_per_μm_eV": 3.97, "onset_above_band_gap_eV": 0.32, "onset_of_direct_absorption_at_10_per_μm_eV": 4.27, "direct_absorption_at_589_nm_per_μm": 0, "efficiency_of_an_ideal_solar_cell_0.5_μm_thick_by_direct_absorption_percent": 0.1}, "measured": ["Measured on Bi4Ti3O12 (phase not stated): refractive index 2.59 (single crystal).", "Measured on Bi4Ti3O12 (phase not stated): refractive index 2.6725 (at 589 nm)."], "ground_state": {"method": "r²SCAN", "program": "dft", "energy_above_hull_meV_per_atom": 0, "magnetic_order": "none"}, "notes_on_the_results": {"notes": ["Every transition is moved up by 1.05 eV, which without the coupling would make the least direct gap 4.04 eV, as in HSE06. The coupling narrows r²SCAN's least direct gap by 0.21 eV, to 2.77 eV, which the shift makes 3.82 eV. It narrows r²SCAN's band gap by 0.22 eV, and the same change turns the 3.87 eV in HSE06 into 3.65 eV.", "Some polarisation reaches 1 per μm at 3.88 eV, and at 4.03 eV all of them do, a spread of 0.15 eV. By axis, it is first reached at 3.98 eV along a, 3.88 eV along b and 4.03 eV along c.", "Up to 11 eV, the mean ε₂, smoothed, has peaks of 11 at 5.6 eV and 7.6 at 8.6 eV.", "Without the coupling, by the same functional and shift, absorption would reach 1 per μm at 4.13 eV, which is 0.26 eV above its band gap of 3.87 eV; the spread between polarisations would be 0.14 eV; the index at 589 nm would be 2.47; the Abbe number would be 22.1; a film's efficiency would be 0.0%.", "HSE06's own gap with the coupling is 3.45 eV, where this spectrum takes 3.65.", "The remaining notes are on the crystal's structure and ground state.", "The ground state's band edges weren't searched for again with spin–orbit coupling, so its gap with that may be too wide.", "Without spin–orbit coupling, a wide gap in r²SCAN of an oxide of Bi is typically within about 10% of the measured edge of absorption."]}, "run_times": {"this_property": ["r²SCAN single point (38 atoms, 36 k-points): 72 s on 4 vCPUs (Intel Xeon).", "HSE06 single point with band energies (38 atoms, 36 k-points, bands at 3 k-points): 4.7 min on 32 vCPUs (Intel Xeon).", "r²SCAN+SOC single point with band energies (38 atoms, 36 k-points, with a search for the band edges): 66 min on 16 vCPUs (Intel Xeon).", "r²SCAN+SOC single point with independent-particle optics (38 atoms, 30 k-points, 240-point k-mesh for the optics, 276 empty bands): 1.8 h on 16 vCPUs (Intel Xeon).", "r²SCAN single point with independent-particle optics, 2 runs (38 atoms, 138 empty bands): 6.5 min (30 k-points, 240-point k-mesh for the optics) and 17 min (48 k-points) on 16 vCPUs (Intel Xeon).", "Together these used 55 vCPU-hours."]}}